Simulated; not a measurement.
{"formula": "C16H18ClNO", "space_group": "P-1", "property": "electric field gradients and quadrupole couplings", "method": {"name": "r²SCAN+rVV10", "program": "dft", "known_error": "In our tests on 74 crystals, 83 quadrupole couplings of various elements lay typically 10% from the measured ones, and within 25% four times in five, though small ones can be far off."}, "notes": ["The gradients are for atoms at rest. Vzz is the tensor's principal value of largest size. A coupling is the size of eQVzz/h, for the isotope's tabulated quadrupole moment Q (Stone, IAEA, INDC(NDS)-0833, 2021). A site's number counts its element's sites in the structure's order.", "Our tests had no ²H, and no ¹⁴N in a molecule. Where water or a CH₃, NH₃ or NH₄ group turns, a measured coupling is an average, and can be far smaller.", "The remaining notes are on the crystal's structure and ground state.", "In a crystal of molecules, the gap in r²SCAN+rVV10 was typically 35 to 45% narrower than by G₀W₀ in our tests."], "caution": "Some of these results are doubtful; see the notes after them.", "values": {"sites": {"C1": {"Vzz_1e21_V_per_m2": 0.85, "asymmetry": 0.88}, "C2": {"Vzz_1e21_V_per_m2": -0.55, "asymmetry": 0.85}, "C3": {"Vzz_1e21_V_per_m2": 3.55, "asymmetry": 0.71}, "C4": {"Vzz_1e21_V_per_m2": -1.84, "asymmetry": 0.49}, "C5": {"Vzz_1e21_V_per_m2": 1.96, "asymmetry": 0.51}, "C6": {"Vzz_1e21_V_per_m2": 1.61, "asymmetry": 0.37}, "C7": {"Vzz_1e21_V_per_m2": -2.77, "asymmetry": 0.05}, "C8": {"Vzz_1e21_V_per_m2": 0.56, "asymmetry": 0.86}, "C9": {"Vzz_1e21_V_per_m2": -0.76, "asymmetry": 0.63}, "C10": {"Vzz_1e21_V_per_m2": 0.36, "asymmetry": 0.8}, "C11": {"Vzz_1e21_V_per_m2": 2.06, "asymmetry": 0.23}, "C12": {"Vzz_1e21_V_per_m2": 2.36, "asymmetry": 0.37}, "C13": {"Vzz_1e21_V_per_m2": -0.72, "asymmetry": 0.97}, "C14": {"Vzz_1e21_V_per_m2": 5.67, "asymmetry": 0.16}, "C15": {"Vzz_1e21_V_per_m2": 3.3, "asymmetry": 0.12}, "C16": {"Vzz_1e21_V_per_m2": 0.58, "asymmetry": 0.47}, "H1": {"Vzz_1e21_V_per_m2": 2.77, "asymmetry": 0.02, "isotope": "2H", "quadrupole_coupling_size_MHz": 0.192, "highest_NQR_line_MHz": 0.145}, "H2": {"Vzz_1e21_V_per_m2": 2.67, "asymmetry": 0.05, "isotope": "2H", "quadrupole_coupling_size_MHz": 0.184, "highest_NQR_line_MHz": 0.141}, "H3": {"Vzz_1e21_V_per_m2": 2.9, "asymmetry": 0.09, "isotope": "2H", "quadrupole_coupling_size_MHz": 0.201, "highest_NQR_line_MHz": 0.155}, "H4": {"Vzz_1e21_V_per_m2": 2.76, "asymmetry": 0.02, "isotope": "2H", "quadrupole_coupling_size_MHz": 0.191, "highest_NQR_line_MHz": 0.144}, "H5": {"Vzz_1e21_V_per_m2": 2.69, "asymmetry": 0.02, "isotope": "2H", "quadrupole_coupling_size_MHz": 0.186, "highest_NQR_line_MHz": 0.14}, "H6": {"Vzz_1e21_V_per_m2": 2.78, "asymmetry": 0.03, "isotope": "2H", "quadrupole_coupling_size_MHz": 0.192, "highest_NQR_line_MHz": 0.145}, "H7": {"Vzz_1e21_V_per_m2": 2.61, "asymmetry": 0.05, "isotope": "2H", "quadrupole_coupling_size_MHz": 0.18, "highest_NQR_line_MHz": 0.137}, "H8": {"Vzz_1e21_V_per_m2": 2.68, "asymmetry": 0.02, "isotope": "2H", "quadrupole_coupling_size_MHz": 0.185, "highest_NQR_line_MHz": 0.14}, "H9": {"Vzz_1e21_V_per_m2": 2.68, "asymmetry": 0.02, "isotope": "2H", "quadrupole_coupling_size_MHz": 0.185, "highest_NQR_line_MHz": 0.14}, "H10": {"Vzz_1e21_V_per_m2": 2.88, "asymmetry": 0.08, "isotope": "2H", "quadrupole_coupling_size_MHz": 0.199, "highest_NQR_line_MHz": 0.153}, "H11": {"Vzz_1e21_V_per_m2": 2.71, "asymmetry": 0.03, "isotope": "2H", "quadrupole_coupling_size_MHz": 0.187, "highest_NQR_line_MHz": 0.142}, "H12": {"Vzz_1e21_V_per_m2": 2.8, "asymmetry": 0.04, "isotope": "2H", "quadrupole_coupling_size_MHz": 0.193, "highest_NQR_line_MHz": 0.147}, "H13": {"Vzz_1e21_V_per_m2": 2.42, "asymmetry": 0.03, "isotope": "2H", "quadrupole_coupling_size_MHz": 0.167, "highest_NQR_line_MHz": 0.126}, "H14": {"Vzz_1e21_V_per_m2": 2.76, "asymmetry": 0.07, "isotope": "2H", "quadrupole_coupling_size_MHz": 0.191, "highest_NQR_line_MHz": 0.146}, "H15": {"Vzz_1e21_V_per_m2": 2.81, "asymmetry": 0.09, "isotope": "2H", "quadrupole_coupling_size_MHz": 0.194, "highest_NQR_line_MHz": 0.15}, "H16": {"Vzz_1e21_V_per_m2": 2.76, "asymmetry": 0.08, "isotope": "2H", "quadrupole_coupling_size_MHz": 0.191, "highest_NQR_line_MHz": 0.147}, "H17": {"Vzz_1e21_V_per_m2": 2.79, "asymmetry": 0.02, "isotope": "2H", "quadrupole_coupling_size_MHz": 0.193, "highest_NQR_line_MHz": 0.146}, "H18": {"Vzz_1e21_V_per_m2": 2.78, "asymmetry": 0.04, "isotope": "2H", "quadrupole_coupling_size_MHz": 0.192, "highest_NQR_line_MHz": 0.146}, "O": {"Vzz_1e21_V_per_m2": -18.4, "asymmetry": 0.42, "isotope": "17O", "quadrupole_coupling_size_MHz": 11.4, "highest_NQR_line_MHz": 3.31}, "N": {"Vzz_1e21_V_per_m2": -7.95, "asymmetry": 0.11, "isotope": "14N", "quadrupole_coupling_size_MHz": 3.93, "highest_NQR_line_MHz": 3.06}, "Cl": {"Vzz_1e21_V_per_m2": 34.7, "asymmetry": 0.09, "Vzz_axis": "towards a neighbouring C", "isotope": "35Cl", "quadrupole_coupling_size_MHz": 68.6, "highest_NQR_line_MHz": 34.4}}}, "structure": {"cell": {"a": 7.804, "b": 9.264, "c": 9.397, "alpha": 90.12, "beta": 104.21, "gamma": 94.89}, "sites": [["C", "2i", 0.0317, 0.2274, 0.3916], ["C", "2i", 0.0573, 0.1662, 0.1424], ["C", "2i", 0.0689, 0.612, 0.2928], ["C", "2i", 0.0739, 0.6616, 0.4339], ["C", "2i", 0.0759, 0.2728, 0.5419], ["C", "2i", 0.081, 0.3753, 0.8201], ["C", "2i", 0.1374, 0.7369, 0.6688], ["C", "2i", 0.1431, 0.873, 0.8947], ["C", "2i", 0.1437, 0.1583, 0.3075], ["C", "2i", 0.1763, 0.0027, 0.3535], ["C", "2i", 0.2239, 0.2572, 0.6577], ["C", "2i", 0.228, 0.3094, 0.7972], ["C", "2i", 0.2372, 0.7652, 0.8235], ["C", "2i", 0.347, 0.9532, 0.3353], ["C", "2i", 0.3744, 0.6119, 0.5939], ["C", "2i", 0.3874, 0.2968, 0.9222], ["H", "2i", 0.0818, 0.2772, 0.1084], ["H", "2i", 0.0679, 0.9247, 0.2952], ["H", "2i", 0.0824, 0.4156, 0.9288], ["H", "2i", 0.1209, 0.0967, 0.0804], ["H", "2i", 0.1729, 0.9821, 0.8572], ["H", "2i", 0.1968, 0.8744, 1.0138], ["H", "2i", 0.1788, -0.014, 0.4701], ["H", "2i", 0.2443, 0.6635, 0.8838], ["H", "2i", 0.274, 0.2202, 0.3295], ["H", "2i", 0.3343, 0.2015, 0.6401], ["H", "2i", 0.3732, 0.8088, 0.8291], ["H", "2i", 0.3507, 0.2836, 0.0267], ["H", "2i", 0.3621, 0.8364, 0.356], ["H", "2i", 0.36, 0.4973, 0.5634], ["H", "2i", 0.4343, 0.6239, 0.7112], ["H", "2i", 0.4628, 0.6706, 0.5357], ["H", "2i", 0.4813, 0.3933, 0.9333], ["H", "2i", 0.4584, 0.2043, 0.9045], ["O", "2i", 0.4659, 0.0295, 0.3039], ["N", "2i", 0.2028, 0.6696, 0.5642], ["Cl", "2i", 0.2513, 0.5419, 0.2494]], "relaxed_in": "r²SCAN+rVV10", "starting_structure": "a measured one from the Crystallography Open Database"}, "ground_state": {"method": "r²SCAN+rVV10", "program": "dft", "energy_above_hull_meV_per_atom": 181, "magnetic_order": "none"}, "notes_on_the_results": {"notes": ["By Löwdin's projections, Cl's p orbital along the axis of Vzz holds 1.29 electrons, and the two across it 1.94 each on average. These counts move charge from anions to cations, so they compare only between sites with like neighbours, and to about 0.03 electron. In our tests such counts followed large changes of a gradient, but not always those of about 10%.", "Where the asymmetry is near 1, Vzz's sign and axis say little.", "The remaining notes are on the crystal's structure and ground state.", "Its volume ends 8% smaller than in the measured structure from which it began. The calculation leaves out thermal and zero-point expansion."]}, "run_times": {"this_property": ["r²SCAN+rVV10 single point with electric field gradients (74 atoms, 60 k-points): 32 s on 16 vCPUs (AMD EPYC).", "r²SCAN+rVV10 single point (74 atoms, 60 k-points): 35 s on 16 vCPUs (AMD EPYC).", "Together these used 18 vCPU-minutes."]}}